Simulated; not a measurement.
{"formula": "Y2ScAg", "space_group": "Imm2", "property": "electric field gradients and quadrupole couplings", "method": {"name": "r²SCAN", "program": "dft", "known_error": "In our tests on 74 crystals, 83 quadrupole couplings of various elements lay typically 10% from the measured ones, and within 25% four times in five, though small ones can be far off."}, "notes": ["The gradients are for atoms at rest. Vzz is the tensor's principal value of largest size. A coupling is the size of eQVzz/h, for the isotope's tabulated quadrupole moment Q (Stone, IAEA, INDC(NDS)-0833, 2021). A site's number counts its element's sites in the structure's order."], "caution": "Some of these results are doubtful; see the notes after them.", "structure": {"cell": {"a": 3.629, "b": 5.238, "c": 11.146}, "sites": [["Y", "2a", 0, 0, 0], ["Y", "2b", 0, 0.5, 0.2131], ["Sc", "2a", 0, 0, 0.4244], ["Ag", "2b", 0, 0.5, 0.727]], "relaxed_in": "r²SCAN", "starting_structure": "a calculated one from the Alexandria database"}, "values": {"sites": {"Y1": {"Vzz_1e21_V_per_m2": 7.44, "asymmetry": 0.15}, "Y2": {"Vzz_1e21_V_per_m2": 3.58, "asymmetry": 0.22}, "Sc": {"Vzz_1e21_V_per_m2": 3.54, "asymmetry": 0.02, "Vzz_axis": "along b", "isotope": "45Sc", "quadrupole_coupling_size_MHz": 18.8, "highest_NQR_line_MHz": 4.04}, "Ag": {"Vzz_1e21_V_per_m2": -4.87, "asymmetry": 0.16}}}, "ground_state": {"method": "r²SCAN", "program": "dft", "energy_above_hull_meV_per_atom": 62, "magnetic_order": "none"}, "notes_on_the_results": {"notes": ["At Y1, Y2 and Ag, a coarser mesh of k-points may change the gradient by up to a quarter, or by 0.04 × 10²¹ V/m² where it is small."]}, "run_times": {"this_property": ["r²SCAN single point with electric field gradients, 2 runs (4 atoms): 18 s (3,888 k-points) and 41 s (10,240 k-points) on 16 vCPUs (AMD EPYC)."]}}